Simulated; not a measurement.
{"defect": "interstitial In", "place": "4.7 Å into the amorphous InGaZn₄O₇ from interface 2, amorphous InGaZn₄O₇ over amorphous Al₂O₃", "stack": "amorphous Al₂O₃ on amorphous InGaZn₄O₇", "series": ["interstitial In in a stack of amorphous Al₂O₃ on amorphous InGaZn₄O₇, by its depth at interface 2, amorphous InGaZn₄O₇ over amorphous Al₂O₃"], "model": "The clean cell has 273 atoms and is 11.0 × 11.0 Å in the plane. It repeats 14 Å of amorphous InGaZn₄O₇ and 11 Å of amorphous Al₂O₃, with no vacuum. The periodic stack has 14 Å of amorphous InGaZn₄O₇ and 11 Å of amorphous Al₂O₃, with two abrupt interfaces and no hydrogen. Both glasses were melted and quenched together, with walls to keep their cations from mixing, on the learned potential NEP89, and then annealed on the learned potential PET-MAD, while a restraint kept the layers from polarising along the normal. This one was chosen from 10 that r²SCAN relaxed, by their energies, gaps, built-in fields and odd coordinations. r²SCAN aged it by keeping whichever of 490 local disturbances lowered it, and relaxed its atoms and its period at a fixed area. The disorder of so small a cell leaves a built-in field of about 0.6 V/nm in the amorphous Al₂O₃, in r²SCAN. It is one model of many possible local structures.", "method": "Plane-wave PAW DFT in our DFT code, with waves that fade out about a cutoff of 510 eV and end at 561, the one k-point (¼, ¼, ¼) and 0.01 eV of Gaussian smearing. The meta-GGA r²SCAN and the screened hybrid HSE06 each relaxed all the atoms, at a fixed lattice. The learned potential PET-MAD, which knows no charge, relaxed 84 starts near this site and proposed 26 forms. Rough neutral single points, and then the relaxed states' orbitals, suggested which charges could be stable with the Fermi level between about -0.3 and 2.7 eV on HSE06's scale below. No charge past ±4 was tried, nor past ±2 in a cell that differs from the clean one only by an O atom or an added H. r²SCAN relaxed the likeliest forms, and some that were built by rule, with the charge +3, +2, +1 or 0. In each charge that it held, it also relaxed any new form among the lowest two that another learned potential found from those forms and 32 or more distortions. That search had two rounds, whose starts and forms are counted together, repeats included. The second had more and other distortions, and handed up to twice as many forms to r²SCAN. HSE06 relaxed the lowest of them and further starts, with the charge +3 or +2. Each charge's lowest state was then solved again, in every functional, with a free spin and a search for lower electronic states. A charge counts only if it stays at the defect. Its periodic images are removed by this study's own solution of Komsa and Pasquarello's model, with a Gaussian charge and a fitted dipole between layers of calculated permittivity, lined up at the far atoms. As a check, HSE06 relaxed each state again in a cell of twice the area, without that search. A layer's band edges are calculated apart, in the same functional on a k-mesh, and lined up by the potential at its inner atoms. They are the bulk material's, and lack a thin layer's confinement, though a monolayer's are those of the lone sheet. A crystal's have r²SCAN's shift from spin–orbit coupling, which nothing else has, and a glass's lie in the tails of its bands. No energy has vibrations or temperature.", "known_errors": "Against 10 measured levels of dangling bonds at Si and SiC under SiO₂, HSE06 was 0.58 eV off on average (28% of the gap). That failed our check, as it did no better between like cases than predicting no change. On Si its +1/0 levels were on average 0.31 eV too low (28%), and its 0/−1 levels 0.13 eV too high (12%). On SiC those of a C adatom over a second-layer C, which may not be the measured centre, were 2.01 eV too high (62%). Against 46 measured levels of main-group defects in bulk crystals, placed in the middle of such stacks' channels, HSE06 gave a value for 43, and was 0.13 eV off on average (7% of the gap). That missed our marks, but beat predicting no change between like cases. Against 24 measured levels of transition metals placed likewise, HSE06 was 0.18 eV off on average (13% of the gap). That passed our check. Against 9 measured levels in insulators, which are less surely assigned, HSE06 gave a value for 7, and was 0.54 eV off on average (8% of the insulator's calculated gap), mostly too low. That missed our marks, but beat predicting no change between like cases. Against 36 measured valence offsets at insulators, HSE06 was 0.73 eV off on average (36% of their size), mostly too low. That missed our marks, but beat predicting no change between like cases. HSE06's isotropic hyperfine couplings were a median of 22% from 9 measured ones. That missed our marks, but beat predicting no change between like cases. A 4×4 k-mesh moved r²SCAN's formation energies of seven defects by up to 0.03 eV (about 1%) in a stack on Si that is 12 Å wide, and a Si vacancy's by 0.18 eV (about 5%) in one of 11 Å. The search for forms had one round unless the method says two, and it can miss a lower one, above all in a glass. After one round, a harder search put some charge over 0.1 eV lower in r²SCAN in 18 of 70 random defects, by 0.55 eV on average (19% of those formation energies) and up to 1.3. After two, a third round did so in 8 of 50 others, by 0.47 eV on average (23% of those formation energies) and up to 1.0. A state with fewer than two unpaired electrons had our DFT code's light search for lower electronic states, and its standard one lowered none of 180 such states. In 139 defects, VASP's r²SCAN levels on the same structures differed by 0.02 eV on average (0.8% of the first layer's HSE06 gap).", "notes": ["In HSE06 these atoms have left their sites in the clean stack, by up to 2.4 Å: in charge +3, Zn36. The energies and levels of such a charge include that rearrangement.", "In charge +3 the atoms ended in different forms in HSE06 and r²SCAN, so part of their difference is one of structure.", "In HSE06's charge +3 the stack has rebonded well beyond the defect, and an atom over 5 Å away has moved by over 1 Å. Its energy and levels include that rearrangement.", "In HSE06's charge +3 the added atom has pushed one of the stack's own over 2 Å away. The place given is the added atom's, and the trap may lie several Å from it.", "None of the other charges that were tried gave HSE06 a deep level in that range. This cell can't show a shallow level.", "In the cell of twice the area, the stack rearranged far from the defect in charge +3, so that gives no check."], "conventions": "Edges, levels and orbitals count from each functional's own valence edge of amorphous InGaZn₄O₇, where that layer comes nearest to the defect. A formation energy has the Fermi level there, and exchanges atoms with tetragonal In. A solid element has its r²SCAN structure, a dense k-mesh, and no spin unless it's Cr, Mn, Fe, Co or Ni. A hybrid's energy for a metal is a doubtful zero, as the program often warned there of an unstable state, and its search lowered Co and Ni by 0.1 to 0.3 eV an atom. Atoms keep their numbers in the clean stack. The near atoms' places count from the defect's centre, with z across the layers. Each is at its periodic image nearest that, so a bond may cross the cell's edge. An IAO charge is an atom's charge in our DFT code's intrinsic atomic orbitals.", "band_edges_eV": {"HSE06": {"amorphous InGaZn₄O₇": {"valence": 0.0, "conduction": 2.47}, "amorphous Al₂O₃": {"valence": -0.23, "conduction": 5.2}}, "HISS": {"amorphous InGaZn₄O₇": {"valence": 0.0, "conduction": 3.4}, "amorphous Al₂O₃": {"valence": -0.33, "conduction": 6.18}}, "TASK": {"amorphous InGaZn₄O₇": {"valence": 0.0, "conduction": 2.25}, "amorphous Al₂O₃": {"valence": -0.42, "conduction": 5.7}}, "r²SCAN": {"amorphous InGaZn₄O₇": {"valence": 0.0, "conduction": 1.32}, "amorphous Al₂O₃": {"valence": -0.26, "conduction": 4.11}}}, "lowest held charges as the Fermi level rises through the gap of amorphous InGaZn₄O₇": {"HSE06": ["+3"], "HISS": ["+3"], "TASK": ["+3"], "r²SCAN": ["+3"]}, "charge_states": [{"charge": "+3", "formation_energy_eV": {"HSE06": -5.76, "HISS": -7.57}, "in_HSE06": {"net_spin_moment_mu_B": 0, "atoms": [{"atom": "In274", "bonds_angstrom": {"O131": 1.999, "O97": 2.033, "O85": 2.065, "O86": 2.096, "O271": 2.418}, "iao_charge": 1.13}, {"atom": "Ga11", "bonds_angstrom": {"O85": 1.801, "O200": 1.863, "O90": 1.891, "O108": 1.928}, "bond_angles_degrees": [89.8, 95.3, 96.7, 113.8, 124.6, 127.4], "iao_charge": 1.05, "iao_charge_in_the_clean_stack": 1.01}, {"atom": "O131", "bonds_angstrom": {"In274": 1.999, "In21": 2.091, "In13": 2.146}, "bond_angles_degrees": [91.2, 107.4, 147.3], "iao_charge": -0.84, "iao_charge_in_the_clean_stack": -0.94}, {"atom": "In13", "bonds_angstrom": {"O98": 2.076, "O271": 2.12, "O131": 2.146, "O76": 2.162, "O112": 2.329, "O92": 2.373}, "iao_charge": 1.06, "iao_charge_in_the_clean_stack": 1.06}, {"atom": "O86", "bonds_angstrom": {"Zn51": 2.004, "In274": 2.096, "Zn36": 2.139, "In16": 2.158}, "bond_angles_degrees": [83.1, 87.7, 90.7, 116.1, 123.9, 150.3], "iao_charge": -1.08, "iao_charge_in_the_clean_stack": -1.11}, {"atom": "In19", "bonds_angstrom": {"O97": 2.103, "O69": 2.126, "O113": 2.135, "O212": 2.208, "O120": 2.265}, "iao_charge": 1.19, "iao_charge_in_the_clean_stack": 1.16}, {"atom": "O271", "bonds_angstrom": {"In13": 2.12, "In16": 2.201, "In274": 2.418}, "bond_angles_degrees": [79.2, 81.3, 128.7], "iao_charge": -0.89, "iao_charge_in_the_clean_stack": -0.96}, {"atom": "In20", "bonds_angstrom": {"O109": 2.128, "O135": 2.157, "O240": 2.199, "O226": 2.21, "O120": 2.263}, "iao_charge": 1.26, "iao_charge_in_the_clean_stack": 1.25}], "new_bonds_angstrom": {"In13–O92": 2.37, "In16–O71": 2.34, "Zn23–O197": 2.13, "Zn36–Zn54": 2.53, "Zn36–O103": 2.06, "Zn36–O106": 1.97, "Zn36–O136": 2.13, "Zn54–O111": 1.95, "Zn54–O138": 1.91, "O85–In274": 2.06, "O86–In274": 2.1, "O97–In274": 2.03, "O131–In274": 2.0, "O271–In274": 2.42}, "broken_bonds_angstrom": {"Ga11–O131": 3.1, "In13–O86": 3.59, "In19–O271": 2.59, "In20–O139": 2.64, "Zn23–O111": 2.73, "Zn23–O138": 2.84, "Zn32–O271": 2.75, "Zn33–O85": 2.58, "Zn36–O97": 4.2, "Zn36–O131": 4.41, "Zn42–O92": 2.59, "Zn43–O89": 2.68, "Zn54–O85": 3.81, "Zn54–O106": 3.06}, "largest_move_of_a_host_atom_angstrom": {"within 5 Å": 2.44, "beyond": 1.4}, "included_correction_for_periodic_images_eV": 0.28, "near_atoms_angstrom": {"In274": [0.0, 0.0, 0.0], "O131": [1.75, -0.9, 0.36], "O97": [-1.23, -0.3, -1.59], "O85": [0.55, 1.89, 0.61], "O86": [-1.62, 0.18, 1.32], "O271": [-0.75, -2.3, -0.07], "In16": [-2.68, -1.24, 0.08], "In13": [0.77, -2.5, 1.39], "Zn36": [-1.06, 2.19, 1.78], "Zn59": [-1.58, 1.43, -2.38], "Ga11": [2.25, 2.04, 1.21], "In19": [-0.37, -1.94, -2.6], "In21": [3.06, -0.33, -1.16], "O120": [1.71, -1.05, -2.72], "O112": [0.39, -1.09, 3.21], "Zn51": [-1.21, -0.12, 3.26], "O139": [2.77, 1.56, -1.98], "O226": [0.02, 2.08, -3.27], "O108": [3.82, 1.2, 0.48], "In20": [1.51, 0.7, -4.14], "O90": [2.75, 1.91, 3.03], "O69": [0.82, -3.7, -2.63], "O98": [2.38, -3.0, 2.6], "O76": [-0.51, -3.95, 2.36], "O113": [-0.52, -1.28, -4.63], "O92": [1.57, -4.55, 0.5], "O200": [2.92, 3.77, 1.15], "O212": [-2.04, -3.33, -3.0], "O240": [2.54, 2.61, -4.51], "O109": [3.05, -0.37, -5.15], "O135": [0.48, 0.75, -6.04]}}, "higher_forms_without_the_electronic_search": {"r²SCAN": [{"eV_higher": 0.07, "net_spin_moment_mu_B": 0, "new_bonds_angstrom": {"In13–O92": 2.35, "Zn23–O197": 2.13, "Zn36–Zn54": 2.52, "Zn36–O103": 2.06, "Zn36–O106": 1.96, "Zn36–O136": 2.13, "Zn43–O235": 2.28, "Zn54–O111": 1.95, "Zn54–O138": 1.91, "O85–In274": 2.07, "O86–In274": 2.11, "O97–In274": 2.04, "O131–In274": 2.01, "O271–In274": 2.47}, "broken_bonds_angstrom": {"Ga11–O131": 3.05, "In13–O86": 3.57, "Zn23–O111": 2.7, "Zn23–O138": 2.77, "Zn32–O271": 2.66, "Zn36–O97": 4.18, "Zn36–O131": 4.37, "Zn42–O92": 2.6, "Zn43–O89": 2.76, "Zn54–O85": 3.79, "Zn54–O106": 3.06}}, {"eV_higher": 0.72, "net_spin_moment_mu_B": 0, "new_bonds_angstrom": {"In20–O113": 2.41, "In21–O92": 2.03, "In21–O271": 2.26, "Zn39–O107": 2.27, "Zn54–O111": 2.2, "Zn65–O98": 2.03, "Zn66–O241": 2.0, "O67–In274": 2.27, "O108–In274": 2.17, "O120–In274": 2.16, "O131–In274": 2.35, "O139–In274": 2.01, "O224–In274": 2.21}, "broken_bonds_angstrom": {"Ga11–O131": 3.05, "In16–O271": 2.93, "In20–O120": 3.2, "In21–O67": 4.16, "In21–O108": 4.45, "In21–O139": 4.39, "Zn33–O72": 2.85, "Zn39–O89": 2.97, "Zn41–O98": 3.12, "Zn42–O92": 2.51, "Zn42–O224": 3.04, "Zn54–O85": 3.32, "Zn65–O92": 2.41, "Zn66–O110": 3.3, "Al173–O241": 2.54}}, {"eV_higher": 2.04, "net_spin_moment_mu_B": 0, "new_bonds_angstrom": {"Zn30–O271": 2.19, "Zn43–O235": 2.14, "O85–In274": 2.09, "O139–In274": 2.17, "O226–In274": 2.13, "O260–In274": 2.05}, "broken_bonds_angstrom": {"In12–O108": 2.81, "In17–O226": 3.14, "Zn33–O85": 3.09, "Zn33–O260": 3.16, "Zn43–O89": 2.98}}]}}], "charges_tried_and_not_held": {"HSE06": {"+2": "an electron lay in the stack's own empty states, wholly or in part"}, "r²SCAN": {"+2": "an electron lay in the stack's own empty states, wholly or in part", "+1": "an electron lay in the stack's own empty states, wholly or in part", "0": "an electron lay in the stack's own empty states, wholly or in part"}}, "agreement_of_the_functionals": {"formation_energies_of_one_sign": "1 of 1"}, "run_times": ["r²SCAN relaxation in our DFT code, 11 runs (273 to 274 atoms): 41 to 658 s each on 16 vCPUs (AMD EPYC, AMD EPYC 9755, Intel Xeon).", "search of the defect's forms with the learned potential PET-MAD, 2 runs (274 atoms): 367 to 402 s each on 16 vCPUs (Intel Xeon).", "r²SCAN single point with a search for lower states in our DFT code, 2 runs (273 to 274 atoms): 156 to 434 s each on 16 vCPUs (AMD EPYC, Intel Xeon).", "r²SCAN rough single points on the proposed forms in our DFT code, 5 runs (274 atoms): 51 to 178 s each on 16 vCPUs (AMD EPYC, AMD EPYC 9755, Intel Xeon 6975P-C).", "relaxations with a learned potential, and not DFT, 2 runs (274 atoms): 10 to 15 s each on one shared H100.", "r²SCAN relaxation in our DFT code, 2 runs (273 to 274 atoms): 13 to 17 s each on one H100.", "HSE06 relaxation in our DFT code (273 atoms): 400 s on 16 vCPUs (AMD EPYC).", "HSE06 single point with a search for lower states in our DFT code (273 atoms): 607 s on 32 vCPUs (AMD EPYC).", "HSE06 relaxation in our DFT code, 4 runs (274 to 547 atoms): 19 to 55 s each on one H100.", "HSE06 single point with a search for lower states in our DFT code (274 atoms): 39 s on one H100.", "HISS single point with a search for lower states in our DFT code (274 atoms): 53 s on one H100.", "HISS single point with a search for lower states in our DFT code (273 atoms): 625 s on 32 vCPUs (AMD EPYC).", "TASK single point with a search for lower states in our DFT code (274 atoms): 13 s on one H100.", "TASK single point with a search for lower states in our DFT code (273 atoms): 135 s on 16 vCPUs (AMD EPYC).", "HSE06 relaxation in our DFT code (546 atoms): 30 s on one H200."]}